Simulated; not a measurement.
{"formula": "C18H15Br2Sb", "space_group": "Fdd2", "property": "Bader charges", "method": {"name": "r²SCAN+rVV10, with Bader's analysis of the density", "program": "our DFT code", "known_error": "In our tests on over 100 crystals, our DFT code's and VASP's mean charges of an element differed by 0.01 e in the median, and by about 0.3 e at most, in perchlorates, where our DFT code's match a calculation with all the electrons."}, "notes": ["Sites are numbered by element in the order of the structure's list, and are given only where an element's atoms differ by 0.05 e or more.", "A Bader charge is not an oxidation state: in a salt it's usually smaller, and in an alloy it also counts how the atoms share the space.", "Our own script averages the atoms' charges, and gives any maximum of the density on a bond between two like atoms of a non-metal or metalloid to those atoms.", "The values leave out spin–orbit coupling.", "The remaining notes are on the crystal's structure and ground state.", "In a crystal of molecules, the gap in r²SCAN+rVV10 was typically 35 to 45% narrower than by G₀W₀ in our tests."], "values": {"mean_charges_e": {"C": -0.09, "Sb": 1.79, "H": 0.06, "Br": -0.58}, "charges_of_unlike_sites_e": {"C1": -0.41, "C2": -0.02, "C3": -0.03, "C4": -0.02, "C5": -0.01, "C6": -0.42, "C7": -0.02, "C8": -0.02, "C9": -0.03, "C10": -0.02}, "mean_basin_volumes_Å3": {"C": 11.9, "Sb": 16.7, "H": 6.9, "Br": 39.0}}, "structure": {"cell": {"a": 9.699, "b": 24.256, "c": 14.284}, "sites": [["C", "8a", 0, 0, 0], ["C", "8a", 0, 0, 0.1931], ["C", "16b", 0.0023, 0.0497, 0.1449], ["C", "16b", 0.0003, 0.05, 0.0476], ["C", "16b", 0.0495, 0.1208, 0.796], ["C", "16b", 0.0728, 0.0663, 0.7696], ["C", "16b", 0.0813, 0.346, 0.8731], ["C", "16b", 0.1044, 0.4005, 0.8989], ["C", "16b", 0.0881, 0.1629, 0.7356], ["C", "16b", 0.1159, 0.3035, 0.9342], ["Sb", "8a", 0, 0, 0.8521], ["H", "8a", 0, 0, 0.2687], ["H", "16b", -0.001, 0.0892, 0.0109], ["H", "16b", 0.0002, 0.3692, 0.3618], ["H", "16b", 0.0039, 0.0886, 0.1822], ["H", "16b", 0.0373, 0.3361, 0.8054], ["H", "16b", 0.0793, 0.4336, 0.8511], ["H", "16b", 0.0707, 0.2055, 0.755], ["H", "16b", 0.0957, 0.261, 0.9148], ["Br", "16b", 0.0027, 0.2023, 0.107]], "relaxed_in": "r²SCAN+rVV10", "starting_structure": "a measured one from the Crystallography Open Database"}, "ground_state": {"method": "r²SCAN+rVV10", "program": "our DFT code", "energy_above_hull_meV_per_atom": 197, "magnetic_order": "none"}, "notes_on_the_results": {"notes": ["The remaining notes are on the crystal's structure and ground state.", "Its volume ends 5% smaller than in the measured structure from which it began. The calculation leaves out thermal and zero-point expansion."]}, "run_times": {"this_property": ["Our DFT code, r²SCAN+rVV10 single point with Bader charges (72 atoms, 48 k-points): 71 s on 16 vCPUs (Intel Xeon)."]}}